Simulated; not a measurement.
{"formula": "La2Au4Zn5", "space_group": "Fmmm", "property": "orbital make-up of the electronic states", "method": {"name": "r²SCAN, with Löwdin's projections of the states", "program": "our DFT code", "known_error": "In our tests on 61 crystals, our DFT code and VASP agreed within 0.05 eV on a centre and 1 point on a share nine times in ten, but another choice of orbitals often changes a share by 10 to 60% of itself, and typically moves a centre by 0.1 eV, or by 0.3 for an early metal's d and 0.7 for a metal's p."}, "notes": ["Our DFT code projects the states on free atoms' orbitals, made orthogonal by Löwdin's method, and our own script averages over energy, so counts and shares are approximate.", "A shell's centre is the mean energy of the middle 80% of its filled states, over all its element's atoms, and its marks are the means around their 10% and 90% points. Its count includes its share of the bonds, so a formally empty shell has one too.", "In our tests against measurement (in arXiv:1505.05245 and arXiv:2007.11150), r²SCAN put the d states of Zn and Cd 1.6 to 3.2 eV too high.", "Energies are from the Fermi level, and states are counted down to −12 eV, or −17 for La 5d and Zn 3d. A shell may have gaps between its marks, so its centre is a mean and needn't be a level. Weight in a distant band can pull a mark far out, and the centre too.", "Densities of states are of both spins, and are converged to about 5%, except beside narrow peaks and in dips. Those at the Fermi level are averaged over about 0.1 eV, so beside a steep edge they take in its tail.", "The d shell of La is wide enough to take in part of the neighbours' states, so its weight in the filled states and at the Fermi level can be too high.", "The f shell of La is empty in the free atom, so its count is mixed in from other states, and its weight in the filled states and at the Fermi level depends much on the projection.", "These states are calculated without spin–orbit coupling, which would split Au 5d."], "caution": "Some of these results are doubtful; see the notes after them.", "structure": {"cell": {"a": 5.537, "b": 9.553, "c": 16.741}, "sites": [["La", "8i", 0, 0, 0.3634], ["Au", "16m", 0, 0.1569, 0.1301], ["Zn", "4a", 0, 0, 0], ["Zn", "8e", 0.25, 0.25, 0], ["Zn", "8f", 0.25, 0.25, 0.25]], "relaxed_in": "r²SCAN", "starting_structure": "a calculated one from the Alexandria database"}, "values": {"filled_shells": {"La 5d": {"electrons_per_atom": 2.5, "centre_eV": -2.58, "lower_mark_eV": -6.6, "upper_mark_eV": -0.3}, "La 4f": {"electrons_per_atom": 0.2, "centre_eV": -2.12, "lower_mark_eV": -5.9, "upper_mark_eV": -0.2}, "Au 5d": {"electrons_per_atom": 9.7, "centre_eV": -5.06, "lower_mark_eV": -6.6, "upper_mark_eV": -3.9}, "Zn 3d": {"electrons_per_atom": 10.0, "centre_eV": -7.56, "lower_mark_eV": -8.0, "upper_mark_eV": -6.7}}, "states_at_the_fermi_level_per_eV_per_atom": 0.4, "mean_states_per_eV_per_atom_in_ranges_from_the_fermi_level": {"−1.5 to 0 eV": 0.38, "−0.3 to 0 eV": 0.42, "0 to 0.3 eV": 0.36, "0 to 1.5 eV": 0.44}, "shares_at_the_fermi_level_percent": {"La 5d": 40, "La 4f": 5, "Au 5d": 5, "Zn 3d": 1, "the rest": 49}, "states_at_the_fermi_level_per_eV_per_atom_of_its_element": {"La 5d": 0.89, "La 4f": 0.12, "Au 5d": 0.052, "Zn 3d": 0.006}}, "ground_state": {"method": "r²SCAN", "program": "our DFT code", "energy_above_hull_meV_per_atom": 11, "magnetic_order": "none"}, "notes_on_the_results": {"notes": ["Within 1.5 eV of the Fermi level the density of states, per eV and atom and averaged over about 0.1 eV, is highest (0.66) at +1.25 eV. Within 1.5 eV of the Fermi level it is lowest (0.21) at the lower end of that range.", "The rest of the states lies in shells that aren't named, such as most elements' outer s, or in no orbital, as between the atoms. At the Fermi level it is so large that the named shells are a poor description. Most metals' empty p shells aren't projected on, so their neighbours' counts and shares take in part of that weight."]}, "run_times": {"this_property": ["Our DFT code, r²SCAN single point with density of states (11 atoms, 8×8×8 k-mesh, 14×14×14 k-mesh for the density of states): 47 s on 16 vCPUs (AMD EPYC)."]}}